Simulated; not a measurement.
{"formula": "Ba5NbN4F2", "space_group": "Amm2", "property": "effective masses", "method": {"name": "r²SCAN without spin–orbit coupling or phonons, as the bare bands' conductivity masses, averaged over each edge's carriers at 300 K", "program": "The DFT code and BoltzTraP2 26.3.1", "known_error": "We have no test on magnets or on bands as narrow as its holes', whose masses depend strongly on the functional, and whose real carriers often hop as small polarons."}, "notes": ["A carrier's mass is the harmonic mean over directions.", "The distance to the next band is the least at one k-point, among the states within 0.1 eV of the edge.", "The masses are averaged over magnetic domains.", "The moments are held in their order, which a real crystal may have lost at 300 K. Another order, even of nearly the same energy, can halve or double a heavy mass.", "The remaining notes are on the crystal's structure and ground state.", "r²SCAN can choose the wrong magnetic order, or give one to a crystal that really has none."], "values": {"electron_mass_mₑ": 1.0, "electron_masses_by_direction_mₑ": {"along b": 0.78, "along c": 1.1, "along a": 1.4}, "electron_density_of_states_mass_mₑ": 1.0, "effective_density_of_conduction_states_at_300_K_per_cm3": 2.7e+19, "distance_to_the_next_conduction_band_of_its_spin_eV": 0.31, "hole_mass_mₑ": 3.3, "hole_masses_by_direction_mₑ": {"along b": 1.6, "along c": 4.3, "along a": 15}, "hole_density_of_states_mass_mₑ": 4.8, "effective_density_of_valence_states_at_300_K_per_cm3": 2.7e+20, "distance_to_the_next_valence_band_of_its_spin_eV": 1.5}, "structure": {"cell": {"a": 7.869, "b": 10.44, "c": 6.378}, "sites": [["Ba", "2a", 0, 0, 0], ["Ba", "8f", 0.2747, 0.1765, 0.484], ["Nb", "2b", 0.5, 0, 0.9936], ["N", "4c", 0.2981, 0, 0.1745], ["N", "4e", 0.5, 0.1546, 0.8146], ["F", "4d", 0, 0.2356, 0.7636]], "relaxed_in": "r²SCAN", "starting_structure": "a calculated one from the Alexandria database"}, "ground_state": {"method": "r²SCAN", "program": "dft", "energy_above_hull_meV_per_atom": 63, "magnetic_order": "antiferromagnetic"}, "notes_on_the_results": {"notes": ["The magnetic cell is twice as large as the crystal's primitive cell. That folds the bands, so the next band can be the same one, brought from another wavevector.", "The remaining notes are on the crystal's structure and ground state.", "Each spin is spread over several atoms or lies between them. The spin density's absolute value adds up to 0.88 μB per formula unit, and the moments within atomic spheres, without their signs, to 0.14. The state that counts as parallel spins has a net moment of 1.00 μB per formula unit."]}, "run_times": {"this_property": ["r²SCAN single point with band energies (24 atoms, 90 k-points, bands at 38 k-points, spin-polarised): 3.9 min on 4 vCPUs (Intel Xeon).", "r²SCAN single point with band energies, 4 runs (24 atoms, 90 k-points, spin-polarised): from 3.2 min (bands at 259 k-points) to 7.6 min (bands at 320 k-points) on 16 vCPUs (Intel Xeon), summing to 21 min.", "BoltzTraP2, band interpolation and Boltzmann transport (24 atoms, 8 bands, 514 irreducible k-points): 5 s on 4 vCPUs (AMD EPYC).", "Together these used 5.7 vCPU-hours."]}}